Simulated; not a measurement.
{"material": "amorphous La₀.₈Hf₀.₂O₀.₉₇N₀.₄₂ on 4H-SiC", "family": "amorphous insulators on GaN and silicon carbide", "design": {"channel": "4H-SiC", "host": "La", "guest": "Hf", "share": 0.2, "nitrogen": 0.3}, "what": "one periodic stack of amorphous La₀.₈Hf₀.₂O₀.₉₇N₀.₄₂ and 4H-SiC(0001), with two interfaces", "formula": "Hf7La28C120H24N18O41Si120", "method": "Quenched from the melt with the learned potential PET-MAD, and partly relaxed in r²SCAN with the channel's inner planes held. The barriers use this stack's line-up, HSE06 edges for the channel, and dielectric-dependent PBE0 edges for the vibrating glass. The channel is two mirrored halves, whose backs are capped with hydrogen and face each other across a gap.", "check_against_measurements": {"summary": "Barriers for holes were compared with 18 photoemission values from three groups, mostly of simple oxides on GaN. A change of insulator within one group's values was 0.63 eV off, against 1.03 eV for predicting no change, but among the metal oxides alone it was hardly better than predicting no change. Barriers for electrons failed the same check (1.6 eV off, no better than no change), and oxynitrides, the interface's own dipole and the other properties are unchecked.", "properties": {"barrier for holes": {"bar": "missed, with an error in a change of 0.63 eV, where 0.5 was allowed and predicting no change gives 1.03", "least_change_taken_as_resolved": "0.65 eV"}}, "failed": {"barrier for electrons": "an error in a change of 1.63 eV, against a bar of 0.50 and 1.60 for predicting no change"}}, "known_limit": "Against 12 measured cases on GaN and SiC, ten of this method's conduction edges were within about 0.8 eV, as often high as low. MgO's was about 3 eV too low, and that of an oxide of Al and Ti 1.5 eV too high. So a change in the barrier for electrons between insulators was no better than predicting none.", "caveats": ["By our own rule, a cell is partly crystallised if its cations' strongest Bragg peak is over half a perfect crystal's. Glassy ones have 0.15 to 0.4 of it, and some lie between.", "The hybrid's gaps of these glasses can miss those of real films by about 2 eV either way. Silica's is 9.9 eV against a measured 8.9 (Afanas'ev and Stesmans, 2000), and MgO's barriers on GaN are 2.3 eV for holes and 0.1 for electrons, against a measured 1.2 and 2.8 (Supardan and colleagues, 2019)."], "quench_ps": 13.8, "partly_crystallised": false, "strongest_bragg_peak_of_the_cations": 0.46, "barriers_ev": {"electrons": -0.177, "holes": 0.407}, "r2scan_gap_at_one_k_point_ev": 1.175, "largest_force_left_ev_angstrom": 0.065, "structure_from_learned_potential": {"lattice_angstrom": [[9.228, 5.328, 0.0], [-9.228, 5.328, 0.0], [0.0, 0.0, 45.922]], "sites_fractional": [["Si", 0.0065, 0.5024, 0.5978], ["Si", 0.1703, 0.8353, 0.5971], ["Si", 0.9987, 0.9969, 0.5963], ["Si", 0.1688, 0.332, 0.5978], ["Si", 0.3366, 0.67, 0.5992], ["Si", 0.3315, 0.1654, 0.5917], ["Si", 0.5021, 0.5045, 0.5959], ["Si", 0.6678, 0.8374, 0.5978], ["Si", 0.5034, 0.0065, 0.5965], ["Si", 0.6624, 0.3328, 0.5971], ["Si", 0.8324, 0.6657, 0.5981], ["Si", 0.835, 0.1721, 0.5987], ["C", 0.1699, 0.6689, 0.5836], ["C", 0.3343, 0.9999, 0.5819], ["C", 0.164, 0.1652, 0.5822], ["C", 0.3339, 0.502, 0.5834], ["C", 0.5008, 0.8364, 0.5837], ["C", 0.4994, 0.3355, 0.582], ["C", 0.6694, 0.6704, 0.5831], ["C", 0.8342, 0.0037, 0.5837], ["C", 0.6692, 0.1706, 0.583], ["C", 0.8347, 0.4993, 0.5844], ["C", 0.0008, 0.8311, 0.5833], ["C", 0.0029, 0.335, 0.5836], ["Si", 0.1673, 0.6668, 0.5425], ["Si", 0.3333, 0.9995, 0.5413], ["Si", 0.166, 0.1666, 0.5414], ["Si", 0.3331, 0.5008, 0.5424], ["Si", 0.5, 0.8335, 0.5426], ["Si", 0.4998, 0.3336, 0.5413], ["Si", 0.6674, 0.6677, 0.5422], ["Si", 0.8331, 0.0008, 0.5425], ["Si", 0.6677, 0.1674, 0.5422], ["Si", 0.8338, 0.4999, 0.5427], ["Si", 0.9997, 0.8323, 0.5423], ["Si", 0.0004, 0.3336, 0.5425], ["C", 0.1667, 0.5, 0.5283], ["C", 0.3333, 0.8333, 0.5283], ["C", 0.1667, 1.0, 0.5283], ["C", 0.3333, 0.3333, 0.5283], ["C", 0.5, 0.6667, 0.5283], ["C", 0.5, 0.1667, 0.5283], ["C", 0.6667, 0.5, 0.5283], ["C", 0.8333, 0.8333, 0.5283], ["C", 0.6667, 1.0, 0.5283], ["C", 0.8333, 0.3333, 0.5283], ["C", 0.0, 0.6667, 0.5283], ["C", 0.0, 0.1667, 0.5283], ["Si", 0.1667, 0.5, 0.4871], ["Si", 0.3333, 0.8333, 0.4871], ["Si", 0.1667, 1.0, 0.4871], ["Si", 0.3333, 0.3333, 0.4871], ["Si", 0.5, 0.6667, 0.4871], ["Si", 0.5, 0.1667, 0.4871], ["Si", 0.6667, 0.5, 0.4871], ["Si", 0.8333, 0.8333, 0.4871], ["Si", 0.6667, 1.0, 0.4871], ["Si", 0.8333, 0.3333, 0.4871], ["Si", 0.0, 0.6667, 0.4871], ["Si", 0.0, 0.1667, 0.4871], ["C", 0.1667, 0.6667, 0.4734], ["C", 0.3333, 0.0, 0.4734], ["C", 0.1667, 0.1667, 0.4734], ["C", 0.3333, 0.5, 0.4734], ["C", 0.5, 0.8333, 0.4734], ["C", 0.5, 0.3333, 0.4734], ["C", 0.6667, 0.6667, 0.4734], ["C", 0.8333, 0.0, 0.4734], ["C", 0.6667, 0.1667, 0.4734], ["C", 0.8333, 0.5, 0.4734], ["C", 0.0, 0.8333, 0.4734], ["C", 0.0, 0.3333, 0.4734], ["Si", 0.1667, 0.6667, 0.4323], ["Si", 0.3333, 0.0, 0.4323], ["Si", 0.1667, 0.1667, 0.4323], ["Si", 0.3333, 0.5, 0.4323], ["Si", 0.5, 0.8333, 0.4323], ["Si", 0.5, 0.3333, 0.4323], ["Si", 0.6667, 0.6667, 0.4323], ["Si", 0.8333, 0.0, 0.4323], ["Si", 0.6667, 0.1667, 0.4323], ["Si", 0.8333, 0.5, 0.4323], ["Si", 0.0, 0.8333, 0.4323], ["Si", 0.0, 0.3333, 0.4323], ["C", 1.0, 0.5, 0.4187], ["C", 0.1667, 0.8333, 0.4187], ["C", 0.0, 0.0, 0.4187], ["C", 0.1667, 0.3333, 0.4187], ["C", 0.3333, 0.6667, 0.4187], ["C", 0.3333, 0.1667, 0.4187], ["C", 0.5, 0.5, 0.4187], ["C", 0.6667, 0.8333, 0.4187], ["C", 0.5, 1.0, 0.4187], ["C", 0.6667, 0.3333, 0.4187], ["C", 0.8333, 0.6667, 0.4187], ["C", 0.8333, 0.1667, 0.4187], ["Si", 1.0, 0.5, 0.3774], ["Si", 0.1667, 0.8333, 0.3774], ["Si", 0.0, 0.0, 0.3774], ["Si", 0.1667, 0.3333, 0.3774], ["Si", 0.3333, 0.6667, 0.3774], ["Si", 0.3333, 0.1667, 0.3774], ["Si", 0.5, 0.5, 0.3774], ["Si", 0.6667, 0.8333, 0.3774], ["Si", 0.5, 1.0, 0.3774], ["Si", 0.6667, 0.3333, 0.3774], ["Si", 0.8333, 0.6667, 0.3774], ["Si", 0.8333, 0.1667, 0.3774], ["C", 0.1667, 0.6667, 0.3637], ["C", 0.3333, 0.0, 0.3637], ["C", 0.1667, 0.1667, 0.3637], ["C", 0.3333, 0.5, 0.3637], ["C", 0.5, 0.8333, 0.3637], ["C", 0.5, 0.3333, 0.3637], ["C", 0.6667, 0.6667, 0.3637], ["C", 0.8333, 0.0, 0.3637], ["C", 0.6667, 0.1667, 0.3637], ["C", 0.8333, 0.5, 0.3637], ["C", 0.0, 0.8333, 0.3637], ["C", 0.0, 0.3333, 0.3637], ["H", 0.1667, 0.6667, 0.3404], ["H", 0.3333, 0.0, 0.3404], ["H", 0.1667, 0.1667, 0.3404], ["H", 0.3333, 0.5, 0.3404], ["H", 0.5, 0.8333, 0.3404], ["H", 0.5, 0.3333, 0.3404], ["H", 0.6667, 0.6667, 0.3404], ["H", 0.8333, 0.0, 0.3404], ["H", 0.6667, 0.1667, 0.3404], ["H", 0.8333, 0.5, 0.3404], ["H", 0.0, 0.8333, 0.3404], ["H", 0.0, 0.3333, 0.3404], ["Si", 0.0031, 0.5024, 0.9993], ["Si", 0.1666, 0.8314, 0.9969], ["Si", 0.9972, 0.0093, 0.0013], ["Si", 0.1694, 0.3341, 0.9998], ["Si", 0.3386, 0.6716, 0.9963], ["Si", 0.3255, 0.1623, 0.0003], ["Si", 0.5001, 0.4989, 0.9988], ["Si", 0.6691, 0.8455, 0.001], ["Si", 0.4964, 0.0014, 0.0003], ["Si", 0.667, 0.333, 0.9964], ["Si", 0.8334, 0.6761, 0.9972], ["Si", 0.836, 0.1694, 0.0057], ["C", 0.1693, 0.6678, 0.0125], ["C", 0.3299, 0.9985, 0.0136], ["C", 0.166, 0.1695, 0.0151], ["C", 0.3357, 0.5033, 0.0126], ["C", 0.4991, 0.8368, 0.0137], ["C", 0.4996, 0.3313, 0.0123], ["C", 0.666, 0.6715, 0.0123], ["C", 0.8328, 0.0027, 0.0168], ["C", 0.6655, 0.1689, 0.0135], ["C", 0.833, 0.504, 0.0112], ["C", 0.001, 0.8383, 0.012], ["C", 0.0037, 0.3376, 0.0144], ["Si", 0.1676, 0.6672, 0.0538], ["Si", 0.3322, 0.999, 0.0545], ["Si", 0.1669, 0.1673, 0.0553], ["Si", 0.334, 0.5011, 0.054], ["Si", 0.499, 0.8332, 0.0546], ["Si", 0.5003, 0.333, 0.054], ["Si", 0.6666, 0.6673, 0.0541], ["Si", 0.8332, 0.0001, 0.0565], ["Si", 0.6664, 0.1673, 0.0549], ["Si", 0.833, 0.5011, 0.0535], ["Si", 0.0004, 0.8337, 0.0538], ["Si", 0.001, 0.3343, 0.0553], ["C", 0.1667, 0.5, 0.0684], ["C", 0.3333, 0.8333, 0.0684], ["C", 0.1667, 1.0, 0.0684], ["C", 0.3333, 0.3333, 0.0684], ["C", 0.5, 0.6667, 0.0684], ["C", 0.5, 0.1667, 0.0684], ["C", 0.6667, 0.5, 0.0684], ["C", 0.8333, 0.8333, 0.0684], ["C", 0.6667, 1.0, 0.0684], ["C", 0.8333, 0.3333, 0.0684], ["C", 0.0, 0.6667, 0.0684], ["C", 0.0, 0.1667, 0.0684], ["Si", 0.1667, 0.5, 0.1097], ["Si", 0.3333, 0.8333, 0.1097], ["Si", 0.1667, 1.0, 0.1097], ["Si", 0.3333, 0.3333, 0.1097], ["Si", 0.5, 0.6667, 0.1097], ["Si", 0.5, 0.1667, 0.1097], ["Si", 0.6667, 0.5, 0.1097], ["Si", 0.8333, 0.8333, 0.1097], ["Si", 0.6667, 1.0, 0.1097], ["Si", 0.8333, 0.3333, 0.1097], ["Si", 0.0, 0.6667, 0.1097], ["Si", 0.0, 0.1667, 0.1097], ["C", 0.1667, 0.6667, 0.1234], ["C", 0.3333, 0.0, 0.1234], ["C", 0.1667, 0.1667, 0.1234], ["C", 0.3333, 0.5, 0.1234], ["C", 0.5, 0.8333, 0.1234], ["C", 0.5, 0.3333, 0.1234], ["C", 0.6667, 0.6667, 0.1234], ["C", 0.8333, 0.0, 0.1234], ["C", 0.6667, 0.1667, 0.1234], ["C", 0.8333, 0.5, 0.1234], ["C", 0.0, 0.8333, 0.1234], ["C", 0.0, 0.3333, 0.1234], ["Si", 0.1667, 0.6667, 0.1645], ["Si", 0.3333, 0.0, 0.1645], ["Si", 0.1667, 0.1667, 0.1645], ["Si", 0.3333, 0.5, 0.1645], ["Si", 0.5, 0.8333, 0.1645], ["Si", 0.5, 0.3333, 0.1645], ["Si", 0.6667, 0.6667, 0.1645], ["Si", 0.8333, 0.0, 0.1645], ["Si", 0.6667, 0.1667, 0.1645], ["Si", 0.8333, 0.5, 0.1645], ["Si", 0.0, 0.8333, 0.1645], ["Si", 0.0, 0.3333, 0.1645], ["C", 1.0, 0.5, 0.1781], ["C", 0.1667, 0.8333, 0.1781], ["C", 0.0, 0.0, 0.1781], ["C", 0.1667, 0.3333, 0.1781], ["C", 0.3333, 0.6667, 0.1781], ["C", 0.3333, 0.1667, 0.1781], ["C", 0.5, 0.5, 0.1781], ["C", 0.6667, 0.8333, 0.1781], ["C", 0.5, 1.0, 0.1781], ["C", 0.6667, 0.3333, 0.1781], ["C", 0.8333, 0.6667, 0.1781], ["C", 0.8333, 0.1667, 0.1781], ["Si", 1.0, 0.5, 0.2193], ["Si", 0.1667, 0.8333, 0.2193], ["Si", 0.0, 0.0, 0.2193], ["Si", 0.1667, 0.3333, 0.2193], ["Si", 0.3333, 0.6667, 0.2193], ["Si", 0.3333, 0.1667, 0.2193], ["Si", 0.5, 0.5, 0.2193], ["Si", 0.6667, 0.8333, 0.2193], ["Si", 0.5, 1.0, 0.2193], ["Si", 0.6667, 0.3333, 0.2193], ["Si", 0.8333, 0.6667, 0.2193], ["Si", 0.8333, 0.1667, 0.2193], ["C", 0.1667, 0.6667, 0.233], ["C", 0.3333, 0.0, 0.233], ["C", 0.1667, 0.1667, 0.233], ["C", 0.3333, 0.5, 0.233], ["C", 0.5, 0.8333, 0.233], ["C", 0.5, 0.3333, 0.233], ["C", 0.6667, 0.6667, 0.233], ["C", 0.8333, 0.0, 0.233], ["C", 0.6667, 0.1667, 0.233], ["C", 0.8333, 0.5, 0.233], ["C", 0.0, 0.8333, 0.233], ["C", 0.0, 0.3333, 0.233], ["H", 0.1667, 0.6667, 0.2563], ["H", 0.3333, 0.0, 0.2563], ["H", 0.1667, 0.1667, 0.2563], ["H", 0.3333, 0.5, 0.2563], ["H", 0.5, 0.8333, 0.2563], ["H", 0.5, 0.3333, 0.2563], ["H", 0.6667, 0.6667, 0.2563], ["H", 0.8333, 0.0, 0.2563], ["H", 0.6667, 0.1667, 0.2563], ["H", 0.8333, 0.5, 0.2563], ["H", 0.0, 0.8333, 0.2563], ["H", 0.0, 0.3333, 0.2563], ["La", 0.6292, 0.6761, 0.6675], ["O", 0.2798, 0.7126, 0.8991], ["N", 0.979, 0.4445, 0.8395], ["La", 0.7437, 0.1239, 0.9423], ["La", 0.3864, 0.2736, 0.6556], ["O", 0.2719, 0.0707, 0.801], ["O", 0.6881, 0.4979, 0.78], ["Hf", 0.5115, 0.8854, 0.7495], ["N", 0.0132, 0.0789, 0.8258], ["La", 0.2773, 0.0933, 0.7259], ["N", 0.3154, 0.021, 0.9067], ["O", 0.8365, 0.8827, 0.6868], ["O", 0.3932, 0.4719, 0.9048], ["O", 0.2949, 0.6937, 0.748], ["La", 0.7494, 0.2834, 0.8658], ["O", 0.1872, 0.8468, 0.6326], ["O", 0.9906, 0.8109, 0.858], ["O", 0.4889, 0.2385, 0.699], ["O", 0.8372, 0.1856, 0.634], ["O", 0.1961, 0.8391, 0.6998], ["N", 0.3345, 0.6721, 0.6367], ["La", 0.6183, 0.6685, 0.7852], ["N", 0.8681, 0.8743, 0.7677], ["Hf", 0.4318, 0.0152, 0.8015], ["O", 0.6515, 0.7521, 0.8815], ["O", 0.1661, 0.3286, 0.9648], ["O", 0.5043, 0.4915, 0.9631], ["N", 0.8343, 0.5835, 0.6968], ["La", 0.2263, 0.0459, 0.8607], ["N", 0.0652, 0.3537, 0.7704], ["La", 0.7988, 0.0435, 0.8013], ["N", 0.5806, 0.7404, 0.7309], ["La", 0.845, 0.5077, 0.9331], ["La", 0.5127, 0.8753, 0.8677], ["La", 0.9748, 0.1266, 0.6671], ["O", 0.8316, 0.6891, 0.9612], ["La", 0.0443, 0.2535, 0.8646], ["O", 0.2929, 0.2882, 0.8517], ["N", 0.1728, 0.3195, 0.6348], ["O", 0.2987, 0.1465, 0.9653], ["N", 0.7364, 0.059, 0.7447], ["N", 0.062, 0.4218, 0.6978], ["La", 0.5079, 0.4991, 0.863], ["O", 0.5006, 0.0117, 0.9646], ["O", 0.8278, 0.381, 0.7413], ["O", 0.5631, 0.933, 0.9148], ["O", 0.0182, 0.0447, 0.8896], ["La", 0.8223, 0.4035, 0.665], ["O", 0.8288, 0.6606, 0.6336], ["La", 0.2445, 0.6389, 0.7984], ["O", 0.0351, 0.6556, 0.7808], ["O", 0.979, 0.0329, 0.9671], ["La", 0.0107, 0.8235, 0.6672], ["O", 0.6441, 0.4135, 0.8896], ["O", 0.3676, 0.4845, 0.6822], ["O", 0.6208, 0.1788, 0.8158], ["O", 0.6389, 0.3289, 0.6322], ["N", 0.1736, 0.8286, 0.9597], ["La", 0.0961, 0.6662, 0.8656], ["N", 0.3558, 0.6849, 0.9589], ["La", 0.0108, 0.8578, 0.8028], ["Hf", 0.8063, 0.9202, 0.7301], ["O", 0.0022, 0.9899, 0.6313], ["Hf", 0.8458, 0.9049, 0.862], ["La", 0.0834, 0.961, 0.9357], ["N", 0.6711, 0.3188, 0.9586], ["Hf", 0.3481, 0.8698, 0.9341], ["La", 0.3111, 0.4959, 0.7297], ["La", 0.0465, 0.6277, 0.7282], ["La", 0.3752, 0.8697, 0.6647], ["O", 0.5076, 0.5015, 0.631], ["N", 0.9091, 0.3391, 0.9053], ["N", 0.5212, 0.8682, 0.792], ["La", 0.6417, 0.4284, 0.7307], ["O", 0.6859, 0.8838, 0.9662], ["O", 0.4986, 0.024, 0.6314], ["O", 0.419, 0.0148, 0.7562], ["O", 0.1881, 0.0972, 0.6804], ["O", 0.0057, 0.4893, 0.9638], ["Hf", 0.1995, 0.4854, 0.6588], ["La", 0.5734, 0.7, 0.9345], ["N", 0.2986, 0.8494, 0.8334], ["O", 0.9983, 0.124, 0.7202], ["La", 0.4543, 0.2855, 0.9305], ["O", 0.387, 0.5287, 0.8108], ["La", 0.8475, 0.4184, 0.7933], ["O", 0.7569, 0.7927, 0.8244], ["O", 0.0216, 0.504, 0.6338], ["Hf", 0.9378, 0.2647, 0.7356], ["O", 0.6656, 0.8382, 0.633], ["La", 0.1826, 0.4801, 0.9307], ["N", 0.7671, 0.0511, 0.8578], ["O", 0.3629, 0.3262, 0.7491], ["La", 0.2315, 0.2727, 0.7981]]}, "structure_after_r2scan": {"lattice_angstrom": [[9.228, 5.328, 0.0], [-9.228, 5.328, 0.0], [0.0, 0.0, 45.922]], "sites_fractional": [["Si", 0.0049, 0.4997, 0.5981], ["Si", 0.168, 0.8318, 0.5969], ["Si", 0.9976, 0.9927, 0.5965], ["Si", 0.1676, 0.3305, 0.5979], ["Si", 0.335, 0.6671, 0.5994], ["Si", 0.3313, 0.1636, 0.586], ["Si", 0.5002, 0.5025, 0.5958], ["Si", 0.6664, 0.8363, 0.5982], ["Si", 0.5034, 0.0064, 0.5966], ["Si", 0.6642, 0.3311, 0.5971], ["Si", 0.8304, 0.6639, 0.5979], ["Si", 0.8349, 0.1689, 0.599], ["C", 0.1685, 0.6663, 0.5838], ["C", 0.3333, 0.9978, 0.5818], ["C", 0.1638, 0.1632, 0.5824], ["C", 0.3327, 0.4998, 0.5834], ["C", 0.4996, 0.8356, 0.5842], ["C", 0.4991, 0.3331, 0.5822], ["C", 0.6672, 0.6687, 0.5832], ["C", 0.8343, 0.0014, 0.584], ["C", 0.6695, 0.1687, 0.5832], ["C", 0.8339, 0.4981, 0.5845], ["C", 0.9997, 0.8287, 0.5832], ["C", 0.0018, 0.3328, 0.5838], ["Si", 0.1666, 0.6659, 0.5426], ["Si", 0.3331, 0.9983, 0.5406], ["Si", 0.165, 0.1663, 0.5408], ["Si", 0.3328, 0.501, 0.5425], ["Si", 0.5001, 0.8334, 0.5428], ["Si", 0.5007, 0.3341, 0.5406], ["Si", 0.6669, 0.6679, 0.5423], ["Si", 0.8328, 1.0, 0.5427], ["Si", 0.6684, 0.167, 0.5423], ["Si", 0.8342, 0.4995, 0.5428], ["Si", 0.999, 0.8313, 0.5422], ["Si", 0.0003, 0.3336, 0.5427], ["C", 0.1667, 0.5, 0.5283], ["C", 0.3333, 0.8333, 0.5283], ["C", 0.1667, 1.0, 0.5283], ["C", 0.3333, 0.3333, 0.5283], ["C", 0.5, 0.6667, 0.5283], ["C", 0.5, 0.1667, 0.5283], ["C", 0.6667, 0.5, 0.5283], ["C", 0.8333, 0.8333, 0.5283], ["C", 0.6667, 1.0, 0.5283], ["C", 0.8333, 0.3333, 0.5283], ["C", 0.0, 0.6667, 0.5283], ["C", 0.0, 0.1667, 0.5283], ["Si", 0.1667, 0.5, 0.4871], ["Si", 0.3333, 0.8333, 0.4871], ["Si", 0.1667, 1.0, 0.4871], ["Si", 0.3333, 0.3333, 0.4871], ["Si", 0.5, 0.6667, 0.4871], ["Si", 0.5, 0.1667, 0.4871], ["Si", 0.6667, 0.5, 0.4871], ["Si", 0.8333, 0.8333, 0.4871], ["Si", 0.6667, 1.0, 0.4871], ["Si", 0.8333, 0.3333, 0.4871], ["Si", 0.0, 0.6667, 0.4871], ["Si", 0.0, 0.1667, 0.4871], ["C", 0.1667, 0.6667, 0.4734], ["C", 0.3333, 0.0, 0.4734], ["C", 0.1667, 0.1667, 0.4734], ["C", 0.3333, 0.5, 0.4734], ["C", 0.5, 0.8333, 0.4734], ["C", 0.5, 0.3333, 0.4734], ["C", 0.6667, 0.6667, 0.4734], ["C", 0.8333, 0.0, 0.4734], ["C", 0.6667, 0.1667, 0.4734], ["C", 0.8333, 0.5, 0.4734], ["C", 0.0, 0.8333, 0.4734], ["C", 0.0, 0.3333, 0.4734], ["Si", 0.1667, 0.6667, 0.4323], ["Si", 0.3333, 0.0, 0.4323], ["Si", 0.1667, 0.1667, 0.4323], ["Si", 0.3333, 0.5, 0.4323], ["Si", 0.5, 0.8333, 0.4323], ["Si", 0.5, 0.3333, 0.4323], ["Si", 0.6667, 0.6667, 0.4323], ["Si", 0.8333, 0.0, 0.4323], ["Si", 0.6667, 0.1667, 0.4323], ["Si", 0.8333, 0.5, 0.4323], ["Si", 0.0, 0.8333, 0.4323], ["Si", 0.0, 0.3333, 0.4323], ["C", 1.0, 0.5, 0.4187], ["C", 0.1667, 0.8333, 0.4187], ["C", 0.0, 0.0, 0.4187], ["C", 0.1667, 0.3333, 0.4187], ["C", 0.3333, 0.6667, 0.4187], ["C", 0.3333, 0.1667, 0.4187], ["C", 0.5, 0.5, 0.4187], ["C", 0.6667, 0.8333, 0.4187], ["C", 0.5, 1.0, 0.4187], ["C", 0.6667, 0.3333, 0.4187], ["C", 0.8333, 0.6667, 0.4187], ["C", 0.8333, 0.1667, 0.4187], ["Si", 1.0, 0.5, 0.3774], ["Si", 0.1667, 0.8333, 0.3774], ["Si", 0.0, 0.0, 0.3774], ["Si", 0.1667, 0.3333, 0.3774], ["Si", 0.3333, 0.6667, 0.3774], ["Si", 0.3333, 0.1667, 0.3774], ["Si", 0.5, 0.5, 0.3774], ["Si", 0.6667, 0.8333, 0.3774], ["Si", 0.5, 1.0, 0.3774], ["Si", 0.6667, 0.3333, 0.3774], ["Si", 0.8333, 0.6667, 0.3774], ["Si", 0.8333, 0.1667, 0.3774], ["C", 0.1667, 0.6667, 0.3637], ["C", 0.3333, 0.0, 0.3637], ["C", 0.1667, 0.1667, 0.3637], ["C", 0.3333, 0.5, 0.3637], ["C", 0.5, 0.8333, 0.3637], ["C", 0.5, 0.3333, 0.3637], ["C", 0.6667, 0.6667, 0.3637], ["C", 0.8333, 0.0, 0.3637], ["C", 0.6667, 0.1667, 0.3637], ["C", 0.8333, 0.5, 0.3637], ["C", 0.0, 0.8333, 0.3637], ["C", 0.0, 0.3333, 0.3637], ["H", 0.1667, 0.6667, 0.3404], ["H", 0.3333, 0.0, 0.3404], ["H", 0.1667, 0.1667, 0.3404], ["H", 0.3333, 0.5, 0.3404], ["H", 0.5, 0.8333, 0.3404], ["H", 0.5, 0.3333, 0.3404], ["H", 0.6667, 0.6667, 0.3404], ["H", 0.8333, 0.0, 0.3404], ["H", 0.6667, 0.1667, 0.3404], ["H", 0.8333, 0.5, 0.3404], ["H", 0.0, 0.8333, 0.3404], ["H", 0.0, 0.3333, 0.3404], ["Si", 0.0015, 0.5016, 0.9994], ["Si", 0.1673, 0.8295, 0.9974], ["Si", 0.9969, 0.0087, 0.0012], ["Si", 0.17, 0.332, 0.0001], ["Si", 0.3366, 0.6678, 0.9966], ["Si", 0.3247, 0.1603, 0.0007], ["Si", 0.4993, 0.4963, 0.999], ["Si", 0.6657, 0.8397, 0.0011], ["Si", 0.4945, 0.9971, 0.0003], ["Si", 0.666, 0.3321, 0.9966], ["Si", 0.8333, 0.6738, 0.9972], ["Si", 0.8351, 0.1682, 0.0107], ["C", 0.1679, 0.6652, 0.0128], ["C", 0.3305, 0.9974, 0.0139], ["C", 0.165, 0.1676, 0.0153], ["C", 0.3351, 0.5009, 0.0128], ["C", 0.4977, 0.8337, 0.0139], ["C", 0.4988, 0.3292, 0.0125], ["C", 0.6658, 0.6689, 0.0124], ["C", 0.8308, 0.0, 0.0166], ["C", 0.6656, 0.1666, 0.0131], ["C", 0.8324, 0.5025, 0.0114], ["C", 0.0007, 0.8376, 0.0118], ["C", 0.0026, 0.3357, 0.0142], ["Si", 0.1673, 0.667, 0.0538], ["Si", 0.3319, 0.9983, 0.0545], ["Si", 0.1672, 0.1669, 0.0553], ["Si", 0.3342, 0.5006, 0.054], ["Si", 0.4981, 0.832, 0.0545], ["Si", 0.5, 0.3329, 0.054], ["Si", 0.6661, 0.6666, 0.054], ["Si", 0.8328, 0.9988, 0.0569], ["Si", 0.6653, 0.1666, 0.0556], ["Si", 0.8328, 0.5014, 0.0535], ["Si", 0.0008, 0.8339, 0.0537], ["Si", 0.0018, 0.3349, 0.0559], ["C", 0.1667, 0.5, 0.0684], ["C", 0.3333, 0.8333, 0.0684], ["C", 0.1667, 1.0, 0.0684], ["C", 0.3333, 0.3333, 0.0684], ["C", 0.5, 0.6667, 0.0684], ["C", 0.5, 0.1667, 0.0684], ["C", 0.6667, 0.5, 0.0684], ["C", 0.8333, 0.8333, 0.0684], ["C", 0.6667, 1.0, 0.0684], ["C", 0.8333, 0.3333, 0.0684], ["C", 0.0, 0.6667, 0.0684], ["C", 0.0, 0.1667, 0.0684], ["Si", 0.1667, 0.5, 0.1097], ["Si", 0.3333, 0.8333, 0.1097], ["Si", 0.1667, 1.0, 0.1097], ["Si", 0.3333, 0.3333, 0.1097], ["Si", 0.5, 0.6667, 0.1097], ["Si", 0.5, 0.1667, 0.1097], ["Si", 0.6667, 0.5, 0.1097], ["Si", 0.8333, 0.8333, 0.1097], ["Si", 0.6667, 1.0, 0.1097], ["Si", 0.8333, 0.3333, 0.1097], ["Si", 0.0, 0.6667, 0.1097], ["Si", 0.0, 0.1667, 0.1097], ["C", 0.1667, 0.6667, 0.1234], ["C", 0.3333, 0.0, 0.1234], ["C", 0.1667, 0.1667, 0.1234], ["C", 0.3333, 0.5, 0.1234], ["C", 0.5, 0.8333, 0.1234], ["C", 0.5, 0.3333, 0.1234], ["C", 0.6667, 0.6667, 0.1234], ["C", 0.8333, 0.0, 0.1234], ["C", 0.6667, 0.1667, 0.1234], ["C", 0.8333, 0.5, 0.1234], ["C", 0.0, 0.8333, 0.1234], ["C", 0.0, 0.3333, 0.1234], ["Si", 0.1667, 0.6667, 0.1645], ["Si", 0.3333, 0.0, 0.1645], ["Si", 0.1667, 0.1667, 0.1645], ["Si", 0.3333, 0.5, 0.1645], ["Si", 0.5, 0.8333, 0.1645], ["Si", 0.5, 0.3333, 0.1645], ["Si", 0.6667, 0.6667, 0.1645], ["Si", 0.8333, 0.0, 0.1645], ["Si", 0.6667, 0.1667, 0.1645], ["Si", 0.8333, 0.5, 0.1645], ["Si", 0.0, 0.8333, 0.1645], ["Si", 0.0, 0.3333, 0.1645], ["C", 1.0, 0.5, 0.1781], ["C", 0.1667, 0.8333, 0.1781], ["C", 0.0, 0.0, 0.1781], ["C", 0.1667, 0.3333, 0.1781], ["C", 0.3333, 0.6667, 0.1781], ["C", 0.3333, 0.1667, 0.1781], ["C", 0.5, 0.5, 0.1781], ["C", 0.6667, 0.8333, 0.1781], ["C", 0.5, 1.0, 0.1781], ["C", 0.6667, 0.3333, 0.1781], ["C", 0.8333, 0.6667, 0.1781], ["C", 0.8333, 0.1667, 0.1781], ["Si", 1.0, 0.5, 0.2193], ["Si", 0.1667, 0.8333, 0.2193], ["Si", 0.0, 0.0, 0.2193], ["Si", 0.1667, 0.3333, 0.2193], ["Si", 0.3333, 0.6667, 0.2193], ["Si", 0.3333, 0.1667, 0.2193], ["Si", 0.5, 0.5, 0.2193], ["Si", 0.6667, 0.8333, 0.2193], ["Si", 0.5, 1.0, 0.2193], ["Si", 0.6667, 0.3333, 0.2193], ["Si", 0.8333, 0.6667, 0.2193], ["Si", 0.8333, 0.1667, 0.2193], ["C", 0.1667, 0.6667, 0.233], ["C", 0.3333, 0.0, 0.233], ["C", 0.1667, 0.1667, 0.233], ["C", 0.3333, 0.5, 0.233], ["C", 0.5, 0.8333, 0.233], ["C", 0.5, 0.3333, 0.233], ["C", 0.6667, 0.6667, 0.233], ["C", 0.8333, 0.0, 0.233], ["C", 0.6667, 0.1667, 0.233], ["C", 0.8333, 0.5, 0.233], ["C", 0.0, 0.8333, 0.233], ["C", 0.0, 0.3333, 0.233], ["H", 0.1667, 0.6667, 0.2563], ["H", 0.3333, 0.0, 0.2563], ["H", 0.1667, 0.1667, 0.2563], ["H", 0.3333, 0.5, 0.2563], ["H", 0.5, 0.8333, 0.2563], ["H", 0.5, 0.3333, 0.2563], ["H", 0.6667, 0.6667, 0.2563], ["H", 0.8333, 0.0, 0.2563], ["H", 0.6667, 0.1667, 0.2563], ["H", 0.8333, 0.5, 0.2563], ["H", 0.0, 0.8333, 0.2563], ["H", 0.0, 0.3333, 0.2563], ["La", 0.626, 0.6676, 0.6661], ["O", 0.2782, 0.7042, 0.8998], ["N", 0.9723, 0.4236, 0.8414], ["La", 0.7455, 0.1117, 0.9423], ["La", 0.3861, 0.261, 0.6549], ["O", 0.2622, 0.0445, 0.799], ["O", 0.6944, 0.4802, 0.7799], ["Hf", 0.5075, 0.8635, 0.7484], ["N", 0.0066, 0.0468, 0.8278], ["La", 0.2773, 0.079, 0.7253], ["N", 0.3117, 0.0152, 0.9078], ["O", 0.8374, 0.8657, 0.6865], ["O", 0.3865, 0.4597, 0.9051], ["O", 0.294, 0.6679, 0.748], ["La", 0.745, 0.2668, 0.8668], ["O", 0.1889, 0.8446, 0.6322], ["O", 0.9863, 0.7884, 0.8582], ["O", 0.4882, 0.2326, 0.6976], ["O", 0.836, 0.1789, 0.6346], ["O", 0.198, 0.8225, 0.6998], ["N", 0.3329, 0.6645, 0.6371], ["La", 0.614, 0.6433, 0.7853], ["N", 0.8602, 0.8557, 0.7691], ["Hf", 0.4256, 0.9941, 0.8006], ["O", 0.6481, 0.7379, 0.8824], ["O", 0.1655, 0.3269, 0.9651], ["O", 0.5056, 0.4877, 0.9634], ["N", 0.8403, 0.5663, 0.697], ["La", 0.2227, 0.0253, 0.8612], ["N", 0.0288, 0.2983, 0.7748], ["La", 0.8019, 0.0262, 0.8006], ["N", 0.5805, 0.7161, 0.731], ["La", 0.8374, 0.4969, 0.9331], ["La", 0.5191, 0.865, 0.8667], ["La", 0.9748, 0.1124, 0.6673], ["O", 0.8335, 0.6841, 0.9612], ["La", 0.0362, 0.2293, 0.866], ["O", 0.288, 0.2665, 0.8521], ["N", 0.1698, 0.3106, 0.6348], ["O", 0.2949, 0.1416, 0.9658], ["N", 0.7319, 0.0346, 0.7431], ["N", 0.0638, 0.4023, 0.698], ["La", 0.5025, 0.4834, 0.863], ["O", 0.4994, 0.0055, 0.9648], ["O", 0.8279, 0.3584, 0.741], ["O", 0.5652, 0.9339, 0.9142], ["O", 0.0097, 0.0191, 0.8909], ["La", 0.8192, 0.3795, 0.6653], ["O", 0.8239, 0.6606, 0.6333], ["La", 0.2499, 0.6251, 0.7986], ["O", 0.0374, 0.6315, 0.7812], ["O", 0.9744, 0.0327, 0.9671], ["La", 0.0095, 0.8055, 0.667], ["O", 0.638, 0.398, 0.8902], ["O", 0.3678, 0.469, 0.6813], ["O", 0.6068, 0.1517, 0.8174], ["O", 0.6406, 0.3274, 0.6322], ["N", 0.1767, 0.8247, 0.9603], ["La", 0.0984, 0.6518, 0.8653], ["N", 0.3531, 0.6774, 0.9592], ["La", 0.0047, 0.8298, 0.8026], ["Hf", 0.8046, 0.8963, 0.73], ["O", 0.0064, 0.9851, 0.6313], ["Hf", 0.8454, 0.8827, 0.8616], ["La", 0.0787, 0.9496, 0.9371], ["N", 0.6693, 0.3139, 0.9593], ["Hf", 0.3484, 0.8657, 0.9341], ["La", 0.3172, 0.476, 0.7287], ["La", 0.0485, 0.6085, 0.7279], ["La", 0.3799, 0.8651, 0.6639], ["O", 0.5033, 0.4912, 0.6307], ["N", 0.8934, 0.31, 0.9076], ["N", 0.5149, 0.8469, 0.7911], ["La", 0.6489, 0.4149, 0.7304], ["O", 0.6827, 0.874, 0.9663], ["O", 0.4933, 0.0293, 0.6313], ["O", 0.417, 0.9938, 0.7549], ["O", 0.1906, 0.0836, 0.6798], ["O", 0.0035, 0.4863, 0.9641], ["Hf", 0.1995, 0.4759, 0.6589], ["La", 0.5658, 0.69, 0.9342], ["N", 0.2977, 0.8329, 0.8334], ["O", 0.0015, 0.1016, 0.7211], ["La", 0.4487, 0.2761, 0.9306], ["O", 0.3804, 0.5054, 0.8108], ["La", 0.8495, 0.3946, 0.7935], ["O", 0.7452, 0.7571, 0.8257], ["O", 0.0181, 0.4978, 0.6343], ["Hf", 0.9321, 0.2372, 0.7361], ["O", 0.6627, 0.839, 0.6335], ["La", 0.1779, 0.4746, 0.9311], ["N", 0.7689, 0.0345, 0.8574], ["O", 0.359, 0.3068, 0.7506], ["La", 0.222, 0.2467, 0.7986]]}, "definitions": "The barrier for holes is the channel's valence edge less the insulator's, and that for electrons is the insulator's conduction edge less the channel's. By our own rule, the glass's valence edge passes over one filled level for every 20 anions, which in oxides usually puts it 0.2 to 0.7 eV under the highest, and with nitrogen can put it further. Its conduction edge passes over up to as many empty levels that are spread over fewer than ten atoms.", "run_times": ["r²SCAN and HSE06 on the channel's crystal (8 atoms): 8 s on 16 vCPUs (Intel Xeon).", "melt, quench and vibrations of the glass with PET-MAD, 6 runs (96 atoms): 1,266 to 2,135 s each on 4 vCPUs (AMD EPYC).", "r²SCAN relaxation of the glass in the DFT code, 6 runs (96 atoms): 408 to 1,377 s each on 16 vCPUs (Intel Xeon).", "levels of the glass in the DFT code, once with HSE06 and twice with dielectric-dependent PBE0, 6 runs (96 atoms): 496 to 1,705 s each on 16 vCPUs (Intel Xeon).", "melt and quench of the insulator on the channel with PET-MAD, 10 runs (262 atoms): 794 to 2,759 s each on 16 vCPUs (AMD EPYC, Intel Xeon).", "r²SCAN relaxation of the stack in the DFT code, 10 runs (358 atoms): 247 to 1,007 s each on 16 vCPUs (Intel Xeon)."]}